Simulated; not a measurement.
{"series": "Ions by the loss of SMe from P(SMe)X2, in the gas", "what_changes": "the ligand X", "about": "These values are gathered from the members' own records, and the series may have further members that aren't given here. A pair of members is compared in the methods that have both. The methods disagree on it if two put it in opposite orders, each by more than any stated margin, and it's otherwise too close to tell if one is within that margin. Signs are counted likewise. A percentage is null where the mean size is within the margin. Agreement between methods doesn't show that they're right.", "quantities": [{"quantity": "the threshold at 0 K of dissociative attachment, with the electron on what is lost, in eV", "methods_and_checks": ["A threshold is the least energy that an electron has to bring for the parts at rest, with no barrier or resonance calculated, and a negative one means that the step gives out energy. Single points in PySCF, in a triple-zeta basis with diffuse functions (quadruple zeta for CCSD(T)), on ωB97X-D3(BJ) structures, with a shared spin–orbit shift and, unless the value is vertical, zero-point energy. A member may never have been made. Each ion has the lowest form that any start reached. Other isomers weren't searched for, and may lie lower. Thresholds of attachment aren't checked against measurements."], "members": [{"member": "e⁻ + PH2(SMe) → PH2 + SMe⁻ (X = H)", "ωB97M-V": 0.95, "PBE0-D3(BJ)": 1.0, "r²SCAN-D4": 0.89, "B2GP-PLYP-D3(BJ)": 0.92, "CCSD(T)": 0.88}, {"member": "e⁻ + PMe2(SMe) → PMe2 + SMe⁻ (X = Me)", "ωB97M-V": 1.08, "PBE0-D3(BJ)": 1.11, "r²SCAN-D4": 1.0, "B2GP-PLYP-D3(BJ)": 1.07, "CCSD(T)": 1.05}, {"member": "e⁻ + PCl2(SMe) → PCl2 + SMe⁻ (X = Cl)", "ωB97M-V": 0.88, "PBE0-D3(BJ)": 0.92, "r²SCAN-D4": 0.84, "B2GP-PLYP-D3(BJ)": 0.89, "CCSD(T)": 0.85}], "agreement": {"margin": 0.05, "all methods": {"on_each_member's_sign": {"agree": 3, "disagree": 0}, "on_each_pair's_order": {"agree": 2, "disagree": 0, "too_close_to_tell": 1}}, "PBE0-D3(BJ) against ωB97M-V": {"on_each_member's_sign": {"agree": 3, "disagree": 0}, "on_each_pair's_order": {"agree": 3, "disagree": 0}, "mean_difference": 0.04, "mean_absolute_difference_as_percent_of_the_mean_size": 4.1, "mean_absolute_difference_in_changes_between_members_as_percent_of_their_mean_size": 10.0}, "r²SCAN-D4 against ωB97M-V": {"on_each_member's_sign": {"agree": 3, "disagree": 0}, "on_each_pair's_order": {"agree": 2, "disagree": 0, "too_close_to_tell": 1}, "mean_difference": -0.06, "mean_absolute_difference_as_percent_of_the_mean_size": 6.2, "mean_absolute_difference_in_changes_between_members_as_percent_of_their_mean_size": 20.0}, "B2GP-PLYP-D3(BJ) against ωB97M-V": {"on_each_member's_sign": {"agree": 3, "disagree": 0}, "on_each_pair's_order": {"agree": 2, "disagree": 0, "too_close_to_tell": 1}, "mean_difference": -0.01, "mean_absolute_difference_as_percent_of_the_mean_size": 1.7, "mean_absolute_difference_in_changes_between_members_as_percent_of_their_mean_size": 20.0}, "CCSD(T) against ωB97M-V": {"on_each_member's_sign": {"agree": 3, "disagree": 0}, "on_each_pair's_order": {"agree": 2, "disagree": 0, "too_close_to_tell": 1}, "mean_difference": -0.0433, "mean_absolute_difference_as_percent_of_the_mean_size": 4.5, "mean_absolute_difference_in_changes_between_members_as_percent_of_their_mean_size": 20.0}}}, {"quantity": "the threshold at 0 K of dissociative ionisation, in eV", "methods_and_checks": ["A threshold is the least energy that an electron has to bring for the parts at rest, with no barrier or resonance calculated, and a negative one means that the step gives out energy. Single points in PySCF, in a triple-zeta basis with diffuse functions (quadruple zeta for CCSD(T)), on ωB97X-D3(BJ) structures, with a shared spin–orbit shift and, unless the value is vertical, zero-point energy. A member may never have been made. Each ion has the lowest form that any start reached. Other isomers weren't searched for, and may lie lower. The check that follows covers only the members that are marked as within it. On 16 measured thresholds of dissociative ionisation (of halomethanes, three hydrides and three carbonyls), ωB97M-V is off by a mean of 0.25 eV (2.1%), which passes the limit of 3% that was set beforehand, as do its trends."], "members": [{"member": "e⁻ + PH2(SMe) → PH2⁺ + SMe + 2 e⁻ (X = H)", "ωB97M-V": 12.43, "PBE0-D3(BJ)": 12.68, "r²SCAN-D4": 12.74, "B2GP-PLYP-D3(BJ)": 12.43, "CCSD(T)": 12.47}, {"member": "e⁻ + PMe2(SMe) → PMe2⁺ + SMe + 2 e⁻ (X = Me)", "ωB97M-V": 10.64, "PBE0-D3(BJ)": 10.78, "r²SCAN-D4": 10.75, "B2GP-PLYP-D3(BJ)": 10.71, "CCSD(T)": 10.8}, {"member": "e⁻ + PCl2(SMe) → PCl2⁺ + SMe + 2 e⁻ (X = Cl)", "ωB97M-V": 11.17, "PBE0-D3(BJ)": 11.31, "r²SCAN-D4": 11.23, "B2GP-PLYP-D3(BJ)": 11.21, "CCSD(T)": 11.25}], "agreement": {"margin": 0.05, "all methods": {"on_each_member's_sign": {"agree": 3, "disagree": 0}, "on_each_pair's_order": {"agree": 3, "disagree": 0}}, "PBE0-D3(BJ) against ωB97M-V": {"on_each_member's_sign": {"agree": 3, "disagree": 0}, "on_each_pair's_order": {"agree": 3, "disagree": 0}, "mean_difference": 0.177, "mean_absolute_difference_as_percent_of_the_mean_size": 1.5, "mean_absolute_difference_in_changes_between_members_as_percent_of_their_mean_size": 6.1}, "r²SCAN-D4 against ωB97M-V": {"on_each_member's_sign": {"agree": 3, "disagree": 0}, "on_each_pair's_order": {"agree": 3, "disagree": 0}, "mean_difference": 0.16, "mean_absolute_difference_as_percent_of_the_mean_size": 1.4, "mean_absolute_difference_in_changes_between_members_as_percent_of_their_mean_size": 14.0}, "B2GP-PLYP-D3(BJ) against ωB97M-V": {"on_each_member's_sign": {"agree": 3, "disagree": 0}, "on_each_pair's_order": {"agree": 3, "disagree": 0}, "mean_difference": 0.0367, "mean_absolute_difference_as_percent_of_the_mean_size": 0.3, "mean_absolute_difference_in_changes_between_members_as_percent_of_their_mean_size": 3.9}, "CCSD(T) against ωB97M-V": {"on_each_member's_sign": {"agree": 3, "disagree": 0}, "on_each_pair's_order": {"agree": 3, "disagree": 0}, "mean_difference": 0.0933, "mean_absolute_difference_as_percent_of_the_mean_size": 0.8, "mean_absolute_difference_in_changes_between_members_as_percent_of_their_mean_size": 6.7}}}, {"quantity": "the threshold at 0 K of dissociative attachment, with the electron on what remains, in eV", "methods_and_checks": ["A threshold is the least energy that an electron has to bring for the parts at rest, with no barrier or resonance calculated, and a negative one means that the step gives out energy. Single points in PySCF, in a triple-zeta basis with diffuse functions (quadruple zeta for CCSD(T)), on ωB97X-D3(BJ) structures, with a shared spin–orbit shift and, unless the value is vertical, zero-point energy. A member may never have been made. Each ion has the lowest form that any start reached. Other isomers weren't searched for, and may lie lower. Thresholds of attachment aren't checked against measurements."], "members": [{"member": "e⁻ + PH2(SMe) → PH2⁻ + SMe (X = H)", "ωB97M-V": 1.52, "PBE0-D3(BJ)": 1.55, "r²SCAN-D4": 1.46, "B2GP-PLYP-D3(BJ)": 1.53, "CCSD(T)": 1.47}, {"member": "e⁻ + PMe2(SMe) → PMe2⁻ + SMe (X = Me)", "ωB97M-V": 2.27, "PBE0-D3(BJ)": 2.33, "r²SCAN-D4": 2.25, "B2GP-PLYP-D3(BJ)": 2.28, "CCSD(T)": 2.22}, {"member": "e⁻ + PCl2(SMe) → PCl2⁻ + SMe (X = Cl)", "ωB97M-V": 1.05, "PBE0-D3(BJ)": 1.14, "r²SCAN-D4": 1.12, "B2GP-PLYP-D3(BJ)": 1.08, "CCSD(T)": 1.03}], "agreement": {"margin": 0.05, "all methods": {"on_each_member's_sign": {"agree": 3, "disagree": 0}, "on_each_pair's_order": {"agree": 3, "disagree": 0}}, "PBE0-D3(BJ) against ωB97M-V": {"on_each_member's_sign": {"agree": 3, "disagree": 0}, "on_each_pair's_order": {"agree": 3, "disagree": 0}, "mean_difference": 0.06, "mean_absolute_difference_as_percent_of_the_mean_size": 3.7, "mean_absolute_difference_in_changes_between_members_as_percent_of_their_mean_size": 4.9}, "r²SCAN-D4 against ωB97M-V": {"on_each_member's_sign": {"agree": 3, "disagree": 0}, "on_each_pair's_order": {"agree": 3, "disagree": 0}, "mean_difference": -0.00333, "mean_absolute_difference_as_percent_of_the_mean_size": 3.1, "mean_absolute_difference_in_changes_between_members_as_percent_of_their_mean_size": 10.7}, "B2GP-PLYP-D3(BJ) against ωB97M-V": {"on_each_member's_sign": {"agree": 3, "disagree": 0}, "on_each_pair's_order": {"agree": 3, "disagree": 0}, "mean_difference": 0.0167, "mean_absolute_difference_as_percent_of_the_mean_size": 1.0, "mean_absolute_difference_in_changes_between_members_as_percent_of_their_mean_size": 1.6}, "CCSD(T) against ωB97M-V": {"on_each_member's_sign": {"agree": 3, "disagree": 0}, "on_each_pair's_order": {"agree": 3, "disagree": 0}, "mean_difference": -0.04, "mean_absolute_difference_as_percent_of_the_mean_size": 2.5, "mean_absolute_difference_in_changes_between_members_as_percent_of_their_mean_size": 2.5}}}]}